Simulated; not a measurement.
{"formula": "TiTe2", "space_group": "P6_3mc", "property": "electric field gradients and quadrupole couplings", "method": {"name": "r²SCAN+rVV10", "program": "dft", "known_error": "In our tests on 74 crystals, 83 quadrupole couplings of various elements lay typically 10% from the measured ones, and within 25% four times in five, though small ones can be far off."}, "notes": ["The gradients are for atoms at rest. Vzz is the tensor's principal value of largest size. A coupling is the size of eQVzz/h, for the isotope's tabulated quadrupole moment Q (Stone, IAEA, INDC(NDS)-0833, 2021). A site's number counts its element's sites in the structure's order.", "Spin–orbit coupling is left out, which can move the gradients at and beside Te. In our tests it moved some heavy elements' by next to nothing, and Bi's in Bi₂Se₃ by over half."], "caution": "Some of these results are doubtful; see the notes after them.", "structure": {"cell": {"a": 3.771, "c": 13.56}, "sites": [["Ti", "2b", "1/3", "2/3", 0], ["Te", "2a", 0, 0, 0.1264], ["Te", "2b", "1/3", "2/3", 0.3745]], "relaxed_in": "r²SCAN+rVV10", "starting_structure": "a calculated one from the Open Quantum Materials Database"}, "values": {"sites": {"Ti": {"Vzz_1e21_V_per_m2": -2.95, "asymmetry": 0.0, "Vzz_axis": "along c", "isotope": "49Ti", "quadrupole_coupling_size_MHz": 17.6, "highest_NQR_line_MHz": 3.78}, "Te1": {"Vzz_1e21_V_per_m2": -11.1, "asymmetry": 0.0}, "Te2": {"Vzz_1e21_V_per_m2": -11.1, "asymmetry": 0.0}}}, "ground_state": {"method": "r²SCAN+rVV10", "program": "dft", "energy_above_hull_meV_per_atom": 7, "magnetic_order": "none"}, "notes_on_the_results": {"notes": ["At Te1 and Te2, a coarser mesh of k-points may change the gradient by up to a quarter, or by 0.04 × 10²¹ V/m² where it is small.", "The remaining notes are on the crystal's structure and ground state.", "The crystal's relaxation began in space group Cmc2_1 with 6 atoms in the primitive cell, and ended within 0.03 Å of the higher symmetry of space group P6_3mc.", "The crystal lies 7 meV per atom above another structure of this formula, in space group P-3m1."]}, "run_times": {"this_property": ["r²SCAN+rVV10 single point with electric field gradients (6 atoms, 2,904 k-points): 13 s on 16 vCPUs (AMD EPYC).", "r²SCAN+rVV10 single point with electric field gradients (6 atoms, 1,445 k-points): 26 s on 4 vCPUs (AMD EPYC).", "Together these used 5.2 vCPU-minutes."]}}